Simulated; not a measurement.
{"formula": "NaW2O2Br6", "space_group": "Imm2", "property": "magnetic ordering temperature, exchange couplings and magnons", "method": {"name": "r²SCAN linear response, with a classical Monte Carlo", "program": "The DFT code and UppASD 6.0.2", "known_error": "Our tests had too few crystals with such spins to give its error, but a weak ferromagnet's temperature can be over ten times too high."}, "notes": ["These values belong to the calculated collinear order, which may well not be the real one, and another order would have others.", "The spins are turned slightly, with all the electrons free to relax, and the energy is mapped on E = −Σ J e·e over pairs of unit vectors, so a positive J favours parallel spins.", "The response is on a k-mesh of 225 points, with 232 empty bands and a smearing of 0.1 eV.", "The response leaves out the U with which the crystal was relaxed.", "The Curie–Weiss temperature is much rougher than an ordering temperature, and can have the wrong sign where couplings compete.", "A coupling's neighbours are the number of such pairs that an atom of its first site has, on average.", "An element's sites are numbered as they come in the structure.", "The values leave out spin–orbit coupling.", "The remaining notes are on the crystal's structure and ground state.", "The magnetic orders were compared without spin–orbit coupling, which is strong on W, and can change which is lowest.", "r²SCAN+U+rVV10 can choose the wrong magnetic order, or give one to a crystal that really has none.", "A U can give moments to a compound with one d electron that really has none, as it does the metal SrVO₃, and VO₂, whose ions really pair.", "With a U, an order of the d orbitals can distort a crystal far more than it really does."], "caution": "Some of these results are doubtful; see the notes after them.", "structure": {"cell": {"a": 3.779, "b": 12.744, "c": 11.083}, "sites": [["Na", "2a", 0, 0, 0], ["W", "2b", 0, 0.5, 0.1702], ["W", "2b", 0, 0.5, 0.8204], ["O", "2a", 0, 0, 0.3241], ["O", "2a", 0, 0, 0.6606], ["Br", "4d", 0, 0.3594, 0.995], ["Br", "4d", 0, 0.3601, 0.6588], ["Br", "4d", 0, 0.3616, 0.3313]], "relaxed_in": "r²SCAN+U+rVV10 (U = 3 eV on W)", "starting_structure": "a calculated one from the Materials Project"}, "values": {"neel_temperature_K": null, "mean_field_temperature_K": 449, "curie_weiss_temperature_K": 373, "model_keeps_the_order": true, "magnon_bandwidth_meV": 274, "fastest_magnon_speed_km_per_s": 27, "mean_spins_with_what_they_induce_μB": {"W1": 1.45, "W2": 1.48}, "chief_couplings": [{"pair": "W1–W1", "distance_Å": 3.78, "neighbours": 2, "spins": "parallel", "J_meV": 42.9}, {"pair": "W1–W1", "distance_Å": 7.56, "neighbours": 2, "spins": "parallel", "J_meV": 5.9}, {"pair": "W2–W2", "distance_Å": 3.78, "neighbours": 2, "spins": "parallel", "J_meV": 47.1}, {"pair": "W2–W2", "distance_Å": 7.56, "neighbours": 2, "spins": "parallel", "J_meV": 6.6}, {"pair": "W1–W2", "distance_Å": 3.88, "neighbours": 1, "spins": "parallel", "J_meV": 6.6}, {"pair": "W1–W2", "distance_Å": 6.85, "neighbours": 4, "spins": "half opposed", "J_meV": 0.14}, {"pair": "W1–W2", "distance_Å": 7.21, "neighbours": 1, "spins": "opposed", "J_meV": -13.2}]}, "ground_state": {"method": "r²SCAN+U+rVV10", "program": "dft", "energy_above_hull_meV_per_atom": 16, "magnetic_order": "antiferromagnetic"}, "notes_on_the_results": {"notes": ["An oxide or a halide without a gap is often a false metal, whose couplings can be far from the real crystal's.", "In this calculation it is a metal.", "All of one atom's couplings add up to: W1 +110, W2 +120 meV. In such a sum each counts as positive where it favours this order. The model fades them out between 7 and 14 Å, and each sum is of the faded ones, though the chief couplings are given whole. In the model, parallel spins lie 9.5 meV per spin above this order, with the structure held.", "This order isn't quite stable in the model, but cooling it in UppASD finds nothing that is lower by a thousandth of its energy.", "In a classical Monte Carlo (UppASD) it orders at 101 K, against 449 K in mean field. In two directions or three the order has next to no stiffness against a slow twist, since its couplings are weak there, or cancel. The Monte Carlo's figure then rests on what little holds the order together, and on the shape of the sample that was simulated, so it isn't given as a value. Whether and where the real crystal orders would also depend on quantum fluctuations and on the anisotropy, which is left out.", "The magnons are from linear spin-wave theory without anisotropy. The long waves' speed in the slowest direction couldn't be settled. The higher magnons would be broadened by the electrons' spin flips.", "The remaining notes are on the crystal's structure and ground state.", "The crystal's relaxation began in space group Immm with 11 atoms in the primitive cell, and didn't keep that symmetry.", "The ground state's Fermi level lies about 0.8 eV above a gap of about 0.6 eV, with 2 electrons between them for every 22 atoms.", "A U works against bonds between atoms of Mo or W, and favours moments in their place. In this crystal, atoms of Mo or W have moments, and their polyhedra share edges or faces. Not all such neighbours really bond. But if these do, their moments, their couplings and the gap may be false, and a form with shorter bonds may be more stable. An oxide may also seem much more stable than it is: of 36 with such moments, the U lowered the energy above the hull in 28, and by over 100 meV per atom in 11.", "The crystal comes out as a metal with its U, which suits insulators: a U favours moments, and an order of charges or orbitals that would open a gap can be missed."]}, "run_times": {"this_property": ["r²SCAN single point (22 atoms, 40 k-points, spin-polarised, light settings): 42 s on 16 vCPUs (AMD EPYC).", "r²SCAN single point with exchange couplings (22 atoms, 225 k-points, spin-polarised): 28 min on 32 vCPUs (AMD EPYC).", "UppASD, classical Heisenberg Monte Carlo temperature scan with the model's ground state and spin waves (4 spins and 172 couplings per cell, supercells of some thousands of spins): 32 s on 16 vCPUs (Intel Xeon).", "Together these used 15 vCPU-hours."]}}